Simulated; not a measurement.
{"material": "amorphous HfTiO₄ on Si", "family": "amorphous insulators on silicon, germanium and other cubic channels", "design": {"channel": "Si", "host": "Ti", "guest": "Hf", "share": 0.5, "nitrogen": 0}, "what": "one periodic stack of amorphous HfTiO₄ and Si(001), with two interfaces", "formula": "Hf19Ti19O92Si88", "method": "A stack is periodic, with two abrupt interfaces on Si(001), and has no native oxide, interlayer, hydrogen or fixed charge. The insulator has just enough extra anions to take the electrons of the faces' cut bonds. The insulator was melted and quenched between the faces by the learned potential PET-MAD, with every mass set to 25 u, under restraints that keep the channel whole, its back bonds free of anions, the anions apart and the film unpolarised. Then r²SCAN relaxed it for up to about eight steps at one k-point, with the channel's inner planes held, and lined up the two sides by the potentials at their atoms. The insulator's edges are medians over 6 cells of the glass alone, which PET-MAD quenched and r²SCAN relaxed. They are from PBE0 with 1/ε∞ of exact exchange, in one snapshot of PET-MAD's zero-point and 300 K vibrations. The channel's edges are HSE06's at r²SCAN's lattice, with the valence edge raised as spin–orbit coupling raises r²SCAN's. The code is our DFT code, but for the channel's lattice and spin–orbit shift and the glass's ε∞, which are VASP's.", "check_against_measurements": {"summary": "This method failed its check, against internal photoemission from one group on 12 channels and photoemission from seven groups on silicon. Between channels, a change in the insulator's conduction edge over the channel's valence edge was 0.68 eV off (root mean square), where 0.5 was allowed and predicting no change gives 0.70. A change of insulator was 0.69 eV off for electrons, against 0.64, and 0.87 for holes, against 0.92. Without silica, both were about twice as far off as predicting no change. Against internal photoemission, the conduction edges of insulators other than silica lay 0.5 eV too low on silicon, on average, and 0.5 eV too high on germanium. Barriers for holes were 0.7 eV too high on average, and Al₂O₃'s and HfO₂'s on silicon 0.9 to 2.3 eV too high. Nine of the alloy channels weren't compared, SiGe among them. The channel's gap, which the barrier for electrons subtracts, is unchecked, as are the density, the permittivity and the bonds.", "properties": {}}, "caveats": ["The potential feels no long-range field, and it sets where the ions near the interface end up, and so the interface's dipole. Melting eight pairs again in r²SCAN moved their mean barriers by up to 0.7 eV, and the standard errors leave that out.", "A stack has a gap if r²SCAN gives it over 0.3 eV at its one k-point. The others are averaged in, and the mean is unsound if they are the majority.", "By our own rule, a cell is partly crystallised if its cations' strongest Bragg peak is over half a perfect crystal's. Glassy ones have 0.15 to 0.4 of it, and some lie between.", "The hybrid's gaps of these glasses can miss those of real films by about 2 eV either way. Silica's is 9.9 eV against a measured 8.9 (Afanas'ev and Stesmans, 2000)."], "against_photoemission": "This very pair wasn't compared. In the check's Al₂Hf₂O₇ on Si, the insulator's conduction edge over the channel's valence edge is 0.76 eV below one group's measured value, and the barrier for holes is 1.77 eV above one group's measured value. In the check's HfO₂ on Si, the insulator's conduction edge over the channel's valence edge is 0.65 eV below the median of 3 series of measurements (whose values span 0.1 eV), and the barrier for holes is 1.12 eV above the median of 6 series of measurements (whose values span 0.6 eV). In the check's Hf₀.₇Si₀.₃O₂ on Si, the insulator's conduction edge over the channel's valence edge is 0.37 eV below the median of 2 series of measurements (whose values span 0.5 eV), and the barrier for holes is 1.20 eV above the median of 2 series of measurements (whose values span 0.6 eV). In the check's Hf₀.₉Si₀.₁O₂ on Si, the insulator's conduction edge over the channel's valence edge is 0.25 eV below one group's measured value, and the barrier for holes is 0.63 eV above one group's measured value. In the check's TiO₂ on Si, the barrier for holes is 1.13 eV above one group's measured value. This design may miss by another amount.", "this_stack": {"electron_barrier_ev": 0.619, "hole_barrier_ev": 3.395, "r2scan_gap_at_one_k_point_ev": 0.525}, "mean_of_all_stacks": {"electron_barrier_ev": null, "hole_barrier_ev": null, "percent_with_a_gap": 40.0}, "partly_crystallised": false, "strongest_bragg_peak_of_the_cations": 0.216, "mean_atom_of_the_channel_faces": {"bonds_to_insulator_anions": 2.0, "bonds_to_insulator_cations": 0.0, "bonds_along_the_face": 0.0, "share_with_under_four_bonds": 0.0}, "largest_force_left_ev_angstrom": 0.113, "quench_ps": 13.8, "structure_from_learned_potential": {"lattice_angstrom": [[10.88, 0.0, 0.0], [0.0, 10.88, 0.0], [0.0, 0.0, 29.742]], "sites_fractional": [["Si", 0.0226, 0.0187, 0.4564], ["Si", 0.239, 0.2188, 0.4626], ["Si", 0.016, 0.5083, 0.4633], ["Si", 0.2138, 0.7266, 0.4612], ["Si", 0.5255, 0.0125, 0.4601], ["Si", 0.7252, 0.2283, 0.4647], ["Si", 0.5203, 0.5275, 0.4623], ["Si", 0.7246, 0.7269, 0.4483], ["Si", 0.1312, 0.3704, 0.4174], ["Si", 0.3779, 0.1175, 0.4141], ["Si", 0.1217, 0.8706, 0.4114], ["Si", 0.37, 0.6267, 0.4166], ["Si", 0.6211, 0.3738, 0.4169], ["Si", 0.8693, 0.1257, 0.4159], ["Si", 0.6183, 0.8745, 0.4082], ["Si", 0.8752, 0.6107, 0.4121], ["Si", 0.9994, 0.2507, 0.3692], ["Si", 0.2511, 0.9965, 0.3667], ["Si", 0.9949, 0.7459, 0.3664], ["Si", 0.2504, 0.4979, 0.3687], ["Si", 0.4977, 0.25, 0.3683], ["Si", 0.7513, 0.0005, 0.3664], ["Si", 0.4907, 0.7476, 0.3661], ["Si", 0.7462, 0.4915, 0.3668], ["Si", 0.125, 0.125, 0.3201], ["Si", 0.375, 0.375, 0.3201], ["Si", 0.125, 0.625, 0.3201], ["Si", 0.375, 0.875, 0.3201], ["Si", 0.625, 0.125, 0.3201], ["Si", 0.875, 0.375, 0.3201], ["Si", 0.625, 0.625, 0.3201], ["Si", 0.875, 0.875, 0.3201], ["Si", 0.0, 0.0, 0.2743], ["Si", 0.25, 0.25, 0.2743], ["Si", 0.0, 0.5, 0.2743], ["Si", 0.25, 0.75, 0.2743], ["Si", 0.5, 0.0, 0.2743], ["Si", 0.75, 0.25, 0.2743], ["Si", 0.5, 0.5, 0.2743], ["Si", 0.75, 0.75, 0.2743], ["Si", 0.125, 0.375, 0.2286], ["Si", 0.375, 0.125, 0.2286], ["Si", 0.125, 0.875, 0.2286], ["Si", 0.375, 0.625, 0.2286], ["Si", 0.625, 0.375, 0.2286], ["Si", 0.875, 0.125, 0.2286], ["Si", 0.625, 0.875, 0.2286], ["Si", 0.875, 0.625, 0.2286], ["Si", 0.0, 0.25, 0.1829], ["Si", 0.25, 0.0, 0.1829], ["Si", 0.0, 0.75, 0.1829], ["Si", 0.25, 0.5, 0.1829], ["Si", 0.5, 0.25, 0.1829], ["Si", 0.75, 0.0, 0.1829], ["Si", 0.5, 0.75, 0.1829], ["Si", 0.75, 0.5, 0.1829], ["Si", 0.125, 0.125, 0.1372], ["Si", 0.375, 0.375, 0.1372], ["Si", 0.125, 0.625, 0.1372], ["Si", 0.375, 0.875, 0.1372], ["Si", 0.625, 0.125, 0.1372], ["Si", 0.875, 0.375, 0.1372], ["Si", 0.625, 0.625, 0.1372], ["Si", 0.875, 0.875, 0.1372], ["Si", 0.0032, 0.003, 0.0921], ["Si", 0.2473, 0.2497, 0.0883], ["Si", 0.0016, 0.5017, 0.0896], ["Si", 0.2487, 0.7493, 0.0913], ["Si", 0.4952, 0.0062, 0.0908], ["Si", 0.7463, 0.2521, 0.0931], ["Si", 0.4975, 0.5059, 0.0911], ["Si", 0.7486, 0.7479, 0.0912], ["Si", 0.121, 0.3753, 0.041], ["Si", 0.3762, 0.1286, 0.0403], ["Si", 0.1292, 0.8782, 0.0463], ["Si", 0.3706, 0.6273, 0.0433], ["Si", 0.6242, 0.379, 0.048], ["Si", 0.8774, 0.1332, 0.0494], ["Si", 0.6209, 0.8771, 0.0482], ["Si", 0.8759, 0.6273, 0.0439], ["Si", 0.9686, 0.2697, 0.997], ["Si", 0.2672, 0.9796, 0.9967], ["Si", 0.9751, 0.7856, 0.0023], ["Si", 0.2663, 0.4838, 0.9963], ["Si", 0.4841, 0.2849, 0.9987], ["Si", 0.7653, 0.9924, 0.0082], ["Si", 0.4814, 0.7733, 0.0008], ["Si", 0.7653, 0.4801, 0.0015], ["O", 0.7675, 0.2745, 0.6062], ["Hf", 0.0624, 0.0704, 0.9074], ["Ti", 0.8543, 0.8577, 0.5367], ["O", 0.4344, 0.8357, 0.7578], ["O", 0.3217, 0.8552, 0.6784], ["O", 0.3129, 0.4613, 0.6099], ["O", 0.6215, 0.4907, 0.6984], ["O", 0.2212, 0.116, 0.8634], ["O", 0.1126, 0.6203, 0.4742], ["O", 0.409, 0.3594, 0.6948], ["O", 0.6254, 0.9549, 0.7132], ["O", 0.9326, 0.1612, 0.6729], ["O", 0.6434, 0.9675, 0.8951], ["O", 0.6227, 0.8989, 0.801], ["O", 0.7582, 0.3204, 0.8106], ["O", 0.1361, 0.315, 0.6802], ["O", 0.3746, 0.383, 0.9861], ["O", 0.7945, 0.8173, 0.4832], ["Hf", 0.766, 0.0992, 0.7137], ["O", 0.9404, 0.5181, 0.7935], ["Hf", 0.7484, 0.4219, 0.6531], ["O", 0.6558, 0.7211, 0.735], ["O", 0.2146, 0.8369, 0.5973], ["O", 0.1898, 0.0198, 0.9534], ["Ti", 0.4054, 0.156, 0.8564], ["O", 0.6275, 0.6321, 0.4733], ["Hf", 0.3779, 0.8576, 0.5528], ["Ti", 0.1157, 0.9205, 0.5538], ["Hf", 0.7477, 0.8681, 0.8516], ["O", 0.8619, 0.4847, 0.5954], ["O", 0.2694, 0.1945, 0.6054], ["O", 0.4902, 0.2496, 0.5721], ["O", 0.7657, 0.2201, 0.89], ["Ti", 0.5256, 0.9986, 0.7656], ["Hf", 0.004, 0.8548, 0.7666], ["O", 0.3336, 0.3122, 0.84], ["O", 0.0092, 0.1967, 0.9524], ["Ti", 0.878, 0.608, 0.837], ["O", 0.0042, 0.1835, 0.8529], ["O", 0.5548, 0.4829, 0.8655], ["O", 0.7726, 0.7335, 0.5692], ["Ti", 0.1588, 0.2665, 0.8359], ["O", 0.8662, 0.8874, 0.9941], ["O", 0.136, 0.2797, 0.7771], ["O", 0.14, 0.5611, 0.7284], ["Hf", 0.772, 0.812, 0.6899], ["O", 0.446, 0.0702, 0.9089], ["O", 0.1215, 0.8116, 0.7149], ["Ti", 0.8568, 0.1781, 0.8221], ["O", 0.8107, 0.7335, 0.8986], ["O", 0.4418, 0.094, 0.709], ["O", 0.8929, 0.1788, 0.7592], ["O", 0.8671, 0.3774, 0.9849], ["Hf", 0.4566, 0.4256, 0.5735], ["O", 0.7793, 0.2843, 0.5115], ["Hf", 0.2865, 0.7416, 0.7339], ["O", 0.6643, 0.2512, 0.6884], ["O", 0.6906, 0.5389, 0.9601], ["Ti", 0.5171, 0.2454, 0.7211], ["O", 0.1204, 0.1272, 0.4688], ["Ti", 0.5778, 0.7308, 0.7846], ["Ti", 0.4277, 0.4617, 0.8252], ["Hf", 0.6596, 0.6208, 0.9015], ["O", 0.3036, 0.5517, 0.8516], ["O", 0.5693, 0.7593, 0.8679], ["O", 0.4936, 0.3713, 0.772], ["Ti", 0.6895, 0.352, 0.8609], ["O", 0.0443, 0.0132, 0.6022], ["O", 0.0332, 0.7574, 0.9529], ["Ti", 0.1707, 0.5377, 0.8887], ["O", 0.0865, 0.5829, 0.6382], ["O", 0.1171, 0.3897, 0.8749], ["O", 0.7773, 0.644, 0.6513], ["O", 0.9987, 0.7776, 0.5604], ["Hf", 0.1066, 0.1926, 0.6313], ["O", 0.3049, 0.2396, 0.5112], ["Hf", 0.9391, 0.6596, 0.611], ["O", 0.6999, 0.0694, 0.9688], ["Ti", 0.2383, 0.9304, 0.829], ["O", 0.3568, 0.5991, 0.6962], ["O", 0.6198, 0.1412, 0.7636], ["O", 0.597, 0.8063, 0.6498], ["O", 0.0344, 0.6327, 0.8735], ["O", 0.7635, 0.0019, 0.6533], ["O", 0.2167, 0.5381, 0.9486], ["Hf", 0.2186, 0.4825, 0.667], ["O", 0.5377, 0.7353, 0.9511], ["Hf", 0.4792, 0.8806, 0.9078], ["O", 0.4677, 0.4808, 0.5101], ["O", 0.8096, 0.0275, 0.8251], ["Hf", 0.6292, 0.6785, 0.6036], ["O", 0.3819, 0.8813, 0.9779], ["O", 0.9156, 0.953, 0.9043], ["O", 0.1172, 0.9024, 0.8722], ["Hf", 0.4755, 0.9442, 0.6641], ["O", 0.5556, 0.2572, 0.9521], ["O", 0.4551, 0.5982, 0.7812], ["Ti", 0.3632, 0.1457, 0.5613], ["O", 0.9078, 0.7063, 0.7331], ["O", 0.8663, 0.9392, 0.7323], ["Hf", 0.0635, 0.163, 0.7324], ["Hf", 0.1266, 0.8909, 0.6543], ["O", 0.3469, 0.8593, 0.8644], ["O", 0.7905, 0.4969, 0.8752], ["Ti", 0.8825, 0.357, 0.5544], ["Ti", 0.9718, 0.5506, 0.7329], ["O", 0.3944, 0.0489, 0.8081], ["O", 0.7971, 0.9991, 0.5588], ["O", 0.6017, 0.4936, 0.6071], ["O", 0.6236, 0.12, 0.4756], ["O", 0.997, 0.9551, 0.5062], ["O", 0.1926, 0.8002, 0.7938], ["O", 0.9665, 0.45, 0.5106], ["O", 0.7237, 0.6743, 0.8191], ["O", 0.2497, 0.0119, 0.5409], ["O", 0.9489, 0.8141, 0.6507], ["O", 0.4742, 0.7137, 0.5714], ["Ti", 0.6303, 0.1363, 0.9174], ["Ti", 0.9885, 0.8015, 0.8956], ["O", 0.0943, 0.0193, 0.7748], ["O", 0.9245, 0.7957, 0.8265], ["O", 0.4367, 0.992, 0.6003], ["O", 0.8884, 0.446, 0.6959], ["O", 0.1488, 0.0615, 0.6807], ["O", 0.2487, 0.7893, 0.5092], ["Ti", 0.4791, 0.4972, 0.7241], ["Hf", 0.8457, 0.1087, 0.6088], ["O", 0.5551, 0.2291, 0.8601], ["O", 0.4748, 0.948, 0.5057], ["O", 0.9892, 0.2437, 0.5802]]}, "structure_after_r2scan": {"lattice_angstrom": [[10.88, 0.0, 0.0], [0.0, 10.88, 0.0], [0.0, 0.0, 29.742]], "sites_fractional": [["Si", 0.0258, 0.0226, 0.4535], ["Si", 0.2416, 0.2211, 0.4587], ["Si", 0.0206, 0.5117, 0.461], ["Si", 0.2163, 0.7302, 0.4596], ["Si", 0.5279, 0.0154, 0.4577], ["Si", 0.7269, 0.2311, 0.4618], ["Si", 0.523, 0.5305, 0.4598], ["Si", 0.7272, 0.7282, 0.4462], ["Si", 0.1334, 0.3732, 0.4158], ["Si", 0.3801, 0.118, 0.4122], ["Si", 0.1234, 0.8721, 0.4101], ["Si", 0.3719, 0.6296, 0.4157], ["Si", 0.6223, 0.3762, 0.4156], ["Si", 0.8708, 0.1278, 0.4146], ["Si", 0.6198, 0.8754, 0.4071], ["Si", 0.8781, 0.6122, 0.4114], ["Si", 0.0011, 0.2522, 0.3682], ["Si", 0.2521, 0.9973, 0.3656], ["Si", 0.9963, 0.7468, 0.3656], ["Si", 0.2519, 0.5004, 0.3677], ["Si", 0.4997, 0.2513, 0.3671], ["Si", 0.7523, 0.0017, 0.3656], ["Si", 0.4923, 0.7488, 0.3652], ["Si", 0.748, 0.4935, 0.3662], ["Si", 0.125, 0.125, 0.3201], ["Si", 0.375, 0.375, 0.3201], ["Si", 0.125, 0.625, 0.3201], ["Si", 0.375, 0.875, 0.3201], ["Si", 0.625, 0.125, 0.3201], ["Si", 0.875, 0.375, 0.3201], ["Si", 0.625, 0.625, 0.3201], ["Si", 0.875, 0.875, 0.3201], ["Si", 0.0, 0.0, 0.2743], ["Si", 0.25, 0.25, 0.2743], ["Si", 0.0, 0.5, 0.2743], ["Si", 0.25, 0.75, 0.2743], ["Si", 0.5, 0.0, 0.2743], ["Si", 0.75, 0.25, 0.2743], ["Si", 0.5, 0.5, 0.2743], ["Si", 0.75, 0.75, 0.2743], ["Si", 0.125, 0.375, 0.2286], ["Si", 0.375, 0.125, 0.2286], ["Si", 0.125, 0.875, 0.2286], ["Si", 0.375, 0.625, 0.2286], ["Si", 0.625, 0.375, 0.2286], ["Si", 0.875, 0.125, 0.2286], ["Si", 0.625, 0.875, 0.2286], ["Si", 0.875, 0.625, 0.2286], ["Si", 0.0, 0.25, 0.1829], ["Si", 0.25, 0.0, 0.1829], ["Si", 0.0, 0.75, 0.1829], ["Si", 0.25, 0.5, 0.1829], ["Si", 0.5, 0.25, 0.1829], ["Si", 0.75, 0.0, 0.1829], ["Si", 0.5, 0.75, 0.1829], ["Si", 0.75, 0.5, 0.1829], ["Si", 0.125, 0.125, 0.1372], ["Si", 0.375, 0.375, 0.1372], ["Si", 0.125, 0.625, 0.1372], ["Si", 0.375, 0.875, 0.1372], ["Si", 0.625, 0.125, 0.1372], ["Si", 0.875, 0.375, 0.1372], ["Si", 0.625, 0.625, 0.1372], ["Si", 0.875, 0.875, 0.1372], ["Si", 0.0044, 0.0018, 0.0918], ["Si", 0.2486, 0.2487, 0.0883], ["Si", 0.0031, 0.5, 0.0896], ["Si", 0.25, 0.7477, 0.0909], ["Si", 0.4965, 0.0045, 0.0908], ["Si", 0.7478, 0.2502, 0.0928], ["Si", 0.4986, 0.5046, 0.091], ["Si", 0.7504, 0.7462, 0.0913], ["Si", 0.1224, 0.3732, 0.0405], ["Si", 0.3772, 0.1269, 0.0401], ["Si", 0.131, 0.8769, 0.0456], ["Si", 0.3714, 0.6247, 0.0421], ["Si", 0.6252, 0.3775, 0.0478], ["Si", 0.8779, 0.1304, 0.0484], ["Si", 0.6221, 0.8747, 0.0483], ["Si", 0.8773, 0.6249, 0.0436], ["Si", 0.9705, 0.2672, 0.9967], ["Si", 0.27, 0.9778, 0.9962], ["Si", 0.9768, 0.7831, 0.0023], ["Si", 0.2683, 0.4794, 0.9952], ["Si", 0.4851, 0.2831, 0.9989], ["Si", 0.7669, 0.9872, 0.0079], ["Si", 0.484, 0.7715, 0.0008], ["Si", 0.7681, 0.4765, 0.0015], ["O", 0.7677, 0.2788, 0.6041], ["Hf", 0.067, 0.0712, 0.9068], ["Ti", 0.8574, 0.8632, 0.5337], ["O", 0.4419, 0.8361, 0.7541], ["O", 0.3242, 0.8584, 0.6753], ["O", 0.3165, 0.4709, 0.6084], ["O", 0.6202, 0.4919, 0.6954], ["O", 0.2267, 0.114, 0.8617], ["O", 0.1163, 0.6235, 0.4732], ["O", 0.4118, 0.3581, 0.6925], ["O", 0.6303, 0.9582, 0.7108], ["O", 0.9334, 0.1651, 0.6705], ["O", 0.6456, 0.973, 0.8904], ["O", 0.6317, 0.8959, 0.7976], ["O", 0.7618, 0.3216, 0.81], ["O", 0.137, 0.3227, 0.6755], ["O", 0.3765, 0.3792, 0.983], ["O", 0.7947, 0.8226, 0.4809], ["Hf", 0.7692, 0.1031, 0.7116], ["O", 0.941, 0.5195, 0.7912], ["Hf", 0.7477, 0.4258, 0.6493], ["O", 0.6609, 0.7214, 0.7304], ["O", 0.2177, 0.8439, 0.595], ["O", 0.194, 0.0161, 0.9518], ["Ti", 0.4115, 0.1553, 0.8565], ["O", 0.6311, 0.6336, 0.4717], ["Hf", 0.3813, 0.8631, 0.5508], ["Ti", 0.1203, 0.9253, 0.5502], ["Hf", 0.7524, 0.8695, 0.85], ["O", 0.862, 0.4902, 0.5923], ["O", 0.2689, 0.2054, 0.6003], ["O", 0.492, 0.258, 0.5697], ["O", 0.7722, 0.221, 0.8894], ["Ti", 0.5316, 0.9974, 0.7642], ["Hf", 0.0065, 0.8604, 0.7643], ["O", 0.3384, 0.3099, 0.8382], ["O", 0.0137, 0.197, 0.9512], ["Ti", 0.8837, 0.6103, 0.8354], ["O", 0.0098, 0.1816, 0.8507], ["O", 0.5599, 0.4831, 0.865], ["O", 0.7752, 0.7387, 0.5662], ["Ti", 0.1643, 0.2652, 0.8333], ["O", 0.8672, 0.8831, 0.9921], ["O", 0.1411, 0.2824, 0.7745], ["O", 0.1328, 0.5655, 0.7246], ["Hf", 0.7756, 0.8175, 0.6864], ["O", 0.4494, 0.0707, 0.9089], ["O", 0.1228, 0.8179, 0.7122], ["Ti", 0.8618, 0.1797, 0.8202], ["O", 0.8164, 0.7326, 0.896], ["O", 0.4427, 0.0932, 0.7084], ["O", 0.8941, 0.1854, 0.7568], ["O", 0.8677, 0.373, 0.9837], ["Hf", 0.4583, 0.4335, 0.5712], ["O", 0.7801, 0.2879, 0.509], ["Hf", 0.289, 0.7507, 0.7311], ["O", 0.6633, 0.2523, 0.6864], ["O", 0.6953, 0.535, 0.9591], ["Ti", 0.5182, 0.2449, 0.7198], ["O", 0.1228, 0.1308, 0.4668], ["Ti", 0.5891, 0.7278, 0.7811], ["Ti", 0.4345, 0.461, 0.8244], ["Hf", 0.6637, 0.621, 0.9022], ["O", 0.3092, 0.5494, 0.8499], ["O", 0.5798, 0.7619, 0.8678], ["O", 0.4933, 0.3676, 0.7698], ["Ti", 0.6977, 0.3521, 0.8613], ["O", 0.046, 0.0181, 0.5993], ["O", 0.0342, 0.7535, 0.9522], ["Ti", 0.1747, 0.537, 0.8868], ["O", 0.0893, 0.5902, 0.6335], ["O", 0.1198, 0.3907, 0.8706], ["O", 0.7788, 0.6496, 0.6481], ["O", 0.0013, 0.7822, 0.5576], ["Hf", 0.1094, 0.198, 0.6276], ["O", 0.3098, 0.2437, 0.5072], ["Hf", 0.9401, 0.6651, 0.6073], ["O", 0.7019, 0.0595, 0.9666], ["Ti", 0.2475, 0.9283, 0.8315], ["O", 0.3545, 0.6002, 0.6971], ["O", 0.6231, 0.1412, 0.7622], ["O", 0.5998, 0.8129, 0.6465], ["O", 0.041, 0.6345, 0.8709], ["O", 0.7663, 0.0063, 0.6505], ["O", 0.2182, 0.5325, 0.9467], ["Hf", 0.2165, 0.4903, 0.6641], ["O", 0.5447, 0.7362, 0.951], ["Hf", 0.487, 0.8811, 0.908], ["O", 0.4694, 0.4846, 0.5079], ["O", 0.8152, 0.0287, 0.8224], ["Hf", 0.6321, 0.6849, 0.6006], ["O", 0.386, 0.8804, 0.9773], ["O", 0.9199, 0.9537, 0.903], ["O", 0.121, 0.9017, 0.8712], ["Hf", 0.4783, 0.9487, 0.662], ["O", 0.561, 0.2539, 0.9529], ["O", 0.4695, 0.5935, 0.7805], ["Ti", 0.3667, 0.1534, 0.5572], ["O", 0.9102, 0.7117, 0.7298], ["O", 0.8688, 0.9429, 0.7295], ["Hf", 0.0641, 0.1699, 0.729], ["Hf", 0.1277, 0.8971, 0.6513], ["O", 0.3523, 0.8508, 0.8663], ["O", 0.7947, 0.5, 0.8732], ["Ti", 0.8832, 0.362, 0.5512], ["Ti", 0.9675, 0.5544, 0.7305], ["O", 0.4044, 0.0437, 0.8092], ["O", 0.7998, 0.0048, 0.5559], ["O", 0.6047, 0.4998, 0.604], ["O", 0.6254, 0.1234, 0.4731], ["O", 0.0004, 0.958, 0.5033], ["O", 0.2001, 0.8097, 0.7911], ["O", 0.9703, 0.4526, 0.5084], ["O", 0.7309, 0.6764, 0.8153], ["O", 0.2525, 0.0185, 0.5383], ["O", 0.9509, 0.8192, 0.6473], ["O", 0.479, 0.7185, 0.5674], ["Ti", 0.6352, 0.1366, 0.9176], ["Ti", 0.9912, 0.8009, 0.8958], ["O", 0.09, 0.026, 0.7696], ["O", 0.9295, 0.7978, 0.8242], ["O", 0.4379, 0.997, 0.599], ["O", 0.8879, 0.4506, 0.6918], ["O", 0.1512, 0.068, 0.6772], ["O", 0.2506, 0.7959, 0.5076], ["Ti", 0.4792, 0.4949, 0.7222], ["Hf", 0.8474, 0.1135, 0.606], ["O", 0.5598, 0.2315, 0.8599], ["O", 0.4771, 0.9554, 0.5044], ["O", 0.9889, 0.2474, 0.5777]]}, "definitions": "The barrier for holes is the channel's valence edge less the insulator's, and that for electrons is the insulator's conduction edge less the channel's. By our own rule, the glass's valence edge passes over one filled level for every 20 anions, which in oxides usually puts it 0.2 to 0.7 eV under the highest, and with nitrogen can put it further. Its conduction edge passes over up to as many empty levels that are spread over fewer than ten atoms.", "notes_on_the_results": {"why_null": "Most of this design's stacks have no gap, so charge can cross their interfaces and pin the line-up. The mean barriers are left null, as are those of each stack with no gap."}, "run_times": ["r²SCAN and HSE06 on the channel's crystal in our DFT code (8 atoms): 26 s on 16 vCPUs (Intel Xeon).", "melt, quench and vibrations of the glass with PET-MAD, 6 runs (102 atoms): 2,140 to 2,190 s each on 4 vCPUs (AMD EPYC).", "r²SCAN relaxation of the glass in our DFT code, 6 runs (102 atoms): 198 to 529 s each on 16 vCPUs (AMD EPYC, Intel Xeon).", "levels of the glass in our DFT code, once with HSE06 and twice with dielectric-dependent PBE0, 6 runs (102 atoms): 435 to 1,007 s each on 16 vCPUs (AMD EPYC, Intel Xeon).", "melt and quench of the insulator on the channel with PET-MAD, 10 runs (218 atoms): 1,124 to 1,608 s each on 16 vCPUs (AMD EPYC).", "r²SCAN relaxation of the stack in our DFT code, 10 runs (218 atoms): 143 to 452 s each on 16 vCPUs (AMD EPYC)."]}